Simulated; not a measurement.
{"formula": "Rb2LiPuBr6", "space_group": "P2_1/c", "property": "magnetic ordering temperature, exchange couplings and magnons", "method": {"name": "r²SCAN+U (U = 1 eV on Pu) fit to collinear orders' energies, with a classical Monte Carlo", "program": "The DFT code and UppASD 6.0.2", "known_error": "Our tests had too few crystals with such spins to give its error."}, "notes": ["These values belong to the calculated collinear order, which may well not be the real one, and another order would have others.", "The couplings are from the energies of collinear orders, with the relaxed crystal held. 13 runs were made, in cells of up to 40 atoms. The k-meshes have 8 to 18 points.", "The Curie–Weiss temperature is much rougher than an ordering temperature, and can have the wrong sign where couplings compete.", "With the same couplings, quantum spins S would have mean-field and Curie–Weiss temperatures (S + 1)/S times as large as these classical ones.", "With a U the couplings and magnons may still be too strong. Classical spins order too low, which can hide that in the temperature.", "The remaining notes are on the crystal's structure and ground state.", "With spin–orbit coupling a gap in r²SCAN+U is usually too narrow, so it needn't be nearer the real one than the gap without.", "r²SCAN+U can choose the wrong magnetic order, or give one to a crystal that really has none."], "caution": "Some of these results are doubtful; see the notes after them.", "values": {"curie_temperature_K": null}, "structure": {"cell": {"a": 7.714, "b": 7.932, "c": 13.455, "beta": 124.74}, "sites": [["Rb", "4e", 0.2329, 0.0567, 0.749], ["Li", "2a", 0, 0, 0], ["Pu", "2d", 0.5, 0, 0.5], ["Br", "4e", 0.1649, 0.2091, 0.4641], ["Br", "4e", 0.2592, 0.7029, 0.4666], ["Br", "4e", 0.3106, 0.009, 0.2432]], "relaxed_in": "r²SCAN+U (U = 1 eV on Pu)", "starting_structure": "a calculated one from the Alexandria database"}, "ground_state": {"method": "r²SCAN+U", "program": "dft", "energy_above_hull_meV_per_atom": 18, "magnetic_order": "ferromagnetic", "kind_of_order_is_decided_in_this_method": false}, "notes_on_the_results": {"notes": ["Because of the f moments of Pu, none of the figures below is given as a value.", "They are fitted to E = −Σ J e·e over pairs of unit vectors, so a positive J favours parallel spins. There are 4 couplings, out to 7.9 Å, which take in those of longer bonds. The fit misses the energies by 0.00 meV per spin, where those energies span 0.18 meV per spin. The spins are Pu 5.0 μB, by the orders' net moments. Spin–orbit coupling is left out, and the functional describes the f moments of Pu badly, so what follows may be far from the truth.", "The chief couplings in meV, each with the first atom's number of such neighbours: Pu–Pu +0.02 (2 at 7.71 Å), +0.03 (4 at 7.81 Å), +0.01 (4 at 7.83 Å), +0.02 (2 at 7.93 Å).", "All of one atom's couplings add up to: Pu +0.24 meV.", "In the model this order is stable against every small turn, so no spiral, canting or other order lies lower.", "In a classical Monte Carlo (UppASD) it orders at 0.73 K, against 0.95 K in mean field. The Curie–Weiss temperature is +0.95 K for these classical spins.", "Magnons, by UppASD's linear spin-wave theory without anisotropy: their band is 0.15 meV wide, and the stiffness D of ħω = Dq² is 0.92 meV Å², the geometric mean of three principal values that run from 0.52 to 1.4. That is an exchange stiffness A of 0.01 pJ/m.", "The remaining notes are on the crystal's structure and ground state.", "The ground state's moments on plutonium are the spins alone, without the orbital moments that spin–orbit coupling brings. The real moments on plutonium, and their order, may be quite different, or they may vanish.", "The magnetic order is undecided, since the lowest states are too close to rank with confidence. The spins lie 7.7 Å or more apart and hardly couple, so they would be paramagnetic at all but the lowest temperatures."]}, "run_times": {"this_property": ["r²SCAN+U single point, 13 runs (spin-polarised): from 34 s (20 atoms, 18 k-points) to 2.1 min (40 atoms, 8 k-points) on 16 vCPUs (Intel Xeon), summing to 16 min.", "UppASD, classical Heisenberg Monte Carlo temperature scan with the model's ground state and spin waves (2 spins and 12 couplings per cell, supercells of some thousands of spins): 23 s on 16 vCPUs (AMD EPYC).", "Together these used 4.3 vCPU-hours."]}}